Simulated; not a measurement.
{"formula": "TiNb4", "space_group": "Fmmm", "property": "surface energy and work function", "of": {"face": "(1 1 3)", "termination": "Nb, with Nb at 0.51 Å and Ti at 1.04 Å beneath it as cut"}, "method": {"name": "r²SCAN on a slab", "program": "dft", "known_error": "In our r²SCAN tests on four faces of Fe and Ni, work functions were 0.25 to 1.0 eV too low, and Fe's mean surface energy matched measurement; other magnets' are untested."}, "notes": ["The slab was started in the crystal's magnetic order, and no other was tried at the face.", "The surface stress is rough: in our test on one face of a metal, it went from 0.8 to 1.9 N/m with the mesh and the thickness.", "The moments are sizes, for each element's outermost atoms, however deep those lie. Each is within a sphere whose radius is about 0.4 of its atom's shortest bond, so a change in that bond at the face changes the value by that alone.", "The slab is bare and stoichiometric. A learned potential (PET-OMat) chose its cut and starting positions, from which r²SCAN relaxed it. A reconstruction may have been missed, and no other thickness was tried.", "The remaining notes are on the crystal's structure and ground state.", "r²SCAN can give a metal moments that are too large, or that the real one lacks, and can choose the wrong order."], "caution": "The crystal's structure or ground state is in some doubt; see the notes after the results.", "values": {"surface_energy_J_per_m2": 2.3, "work_function_eV": 4.16, "tensile_surface_stress_averaged_over_directions_N_per_m": 1.3, "outer_atoms_move_out_from_slab_middle_A": {"Nb": -0.27}, "moment_within_spheres_of_topmost_atoms_μB": {"Ti": 0.92}, "their_moment_within_spheres_in_the_crystal_μB": {"Ti": 0.6}}, "structure": {"cell": {"a": 3.314, "b": 4.542, "c": 23.775}, "sites": [["Ti", "4a", 0, 0, 0], ["Nb", "8i", 0, 0, 0.1996], ["Nb", "8i", 0, 0, 0.401]], "relaxed_in": "r²SCAN", "starting_structure": "a calculated one, made by putting other elements into a structure from the Materials Project or the Crystallography Open Database and relaxing it with the learned potential PET-OMat", "slab": {"atoms": 30, "thickness_A": 15.5, "surface_cell": {"a": 2.76, "b": 12.57, "gamma": 90.4}}}, "ground_state": {"method": "r²SCAN", "program": "dft", "energy_above_hull_meV_per_atom": 16, "magnetic_order": "antiferromagnetic"}, "notes_on_the_results": {"notes": ["The cut breaks 40.4 Nb–Nb (2.86 to 3.31 Å), 11.5 Ti–Nb (2.88 to 3.27 Å) and 5.8 Ti–Ti (2.86 to 3.31 Å) bonds per nm², for the two new faces together.", "The remaining notes are on the crystal's structure and ground state.", "In its magnetic order, a distortion strains the crystal by up to 2.0%, which is averaged out in the structure that is given."]}, "run_times": {"this_property": ["The learned potential PET-OMat, first guess at the structure, which DFT may not use (10 atoms): 8 s on 4 vCPUs (AMD EPYC).", "The learned potential PET-OMat, screening and relaxations of candidate slabs, 3 runs (at most 96 atoms): from 46 s (1 face) to 99 s (14 faces) on 16 vCPUs (AMD EPYC), summing to 3.2 min.", "r²SCAN relaxation in a fixed cell, 4 runs (spin-polarised, cell with vacuum): from 57 s (10 atoms, 98 k-points, 7 steps) to 21 min (40 atoms, 28 k-points, 6 steps) on 16 vCPUs (Intel Xeon), summing to 35 min.", "r²SCAN single point, 8 runs (spin-polarised): from 70 s (10 atoms, 1,200 k-points) to 10 min (30 atoms, 100 k-points, cell with vacuum) on 16 vCPUs (Intel Xeon), summing to 32 min.", "Together these used 19 vCPU-hours.", "These runs were for 4 cuts of its faces together."]}}